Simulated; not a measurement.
{"formula": "Mg5CdS6", "space_group": "C2/m", "property": "infrared spectrum", "method": {"name": "r²SCAN, from the harmonic vibrations at Γ and the Born charges", "program": "dft", "known_error": "In our tests of r²SCAN on 200 measured infrared and Raman lines of 41 crystals, half of the frequencies were within 1.6% and nine in ten within 7%, soft ones worst, but no intensity was compared with a measurement."}, "notes": ["By symmetry, the optical modes are 7Ag + 8Bg, seen in Raman spectra alone; and 7Au + 11Bu, seen in infrared spectra alone.", "Only a few kinds of bond are examined in naming a mode's motion, so it may also stretch others.", "The lines are at their harmonic, transverse frequencies. Stability away from Γ wasn't calculated. Intensities are areas, averaged over directions and for a mole of the formula as it's written. A relative one has the largest as 100, and is null where symmetry forbids the line. Brackets give the direction of the field that is absorbed. Only the main shares of the kinetic energy are given.", "The remaining notes are on the crystal's structure and ground state.", "The gap in r²SCAN is typically 20 to 30% too narrow, by our tests."], "values": {"infrared_active_lines": 18, "strongest_line_cm-1": 222, "its_intensity_km_per_mol": 1998, "total_intensity_km_per_mol": 6687, "highest_polar_longitudinal_frequency_cm-1": 391, "lines": [{"frequency_cm-1": 103, "symmetry": "Bu (⊥ b)", "relative_intensity": 3, "raman_active": false, "kinetic_energy": "Cd 66%, S 20%"}, {"frequency_cm-1": 109, "symmetry": "Bu (⊥ b)", "relative_intensity": 3, "raman_active": false, "kinetic_energy": "Cd 67%, S 19%"}, {"frequency_cm-1": 110, "symmetry": "Au (∥ b)", "relative_intensity": 3, "raman_active": false, "kinetic_energy": "Cd 66%, S 19%"}, {"frequency_cm-1": 166, "symmetry": "Bg", "relative_intensity": null, "raman_active": true, "kinetic_energy": "S 64%, Mg 36%"}, {"frequency_cm-1": 167, "symmetry": "Bg", "relative_intensity": null, "raman_active": true, "kinetic_energy": "S 74%, Mg 26%"}, {"frequency_cm-1": 167, "symmetry": "Ag", "relative_intensity": null, "raman_active": true, "kinetic_energy": "S 97%"}, {"frequency_cm-1": 170, "symmetry": "Bu (⊥ b)", "relative_intensity": 2, "raman_active": false, "kinetic_energy": "Mg 72%, S 27%"}, {"frequency_cm-1": 175, "symmetry": "Bg", "relative_intensity": null, "raman_active": true, "kinetic_energy": "Mg 82%, S 18%"}, {"frequency_cm-1": 179, "symmetry": "Ag", "relative_intensity": null, "raman_active": true, "kinetic_energy": "Mg 65%, S 35%"}, {"frequency_cm-1": 180, "symmetry": "Bg", "relative_intensity": null, "raman_active": true, "kinetic_energy": "Mg 76%, S 24%"}, {"frequency_cm-1": 186, "symmetry": "Au (∥ b)", "relative_intensity": 3, "raman_active": false, "kinetic_energy": "Mg 74%, S 24%"}, {"frequency_cm-1": 193, "symmetry": "Bu (⊥ b)", "relative_intensity": 5, "raman_active": false, "kinetic_energy": "Mg 82%, S 17%"}, {"frequency_cm-1": 200, "symmetry": "Bu (⊥ b)", "relative_intensity": 7, "raman_active": false, "kinetic_energy": "S 72%, Mg 25%"}, {"frequency_cm-1": 208, "symmetry": "Au (∥ b)", "relative_intensity": 19, "raman_active": false, "kinetic_energy": "S 73%, Mg 27%", "motion": "stretches Mg–S"}, {"frequency_cm-1": 212, "symmetry": "Bu (⊥ b)", "relative_intensity": 60, "raman_active": false, "kinetic_energy": "Mg 63%, S 36%", "motion": "stretches Mg–S"}, {"frequency_cm-1": 213, "symmetry": "Au (∥ b)", "relative_intensity": 39, "raman_active": false, "kinetic_energy": "Mg 62%, S 35%", "motion": "stretches Mg–S"}, {"frequency_cm-1": 220, "symmetry": "Bg", "relative_intensity": null, "raman_active": true, "kinetic_energy": "S 56%, Mg 44%", "motion": "stretches Mg–S"}, {"frequency_cm-1": 222, "symmetry": "Bu (⊥ b)", "relative_intensity": 100, "raman_active": false, "kinetic_energy": "Mg 59%, S 41%", "motion": "stretches Mg–S"}, {"frequency_cm-1": 223, "symmetry": "Ag", "relative_intensity": null, "raman_active": true, "kinetic_energy": "S 79%, Mg 21%"}, {"frequency_cm-1": 240, "symmetry": "Au (∥ b)", "relative_intensity": 46, "raman_active": false, "kinetic_energy": "Mg 76%, S 23%", "motion": "stretches Mg–S"}, {"frequency_cm-1": 243, "symmetry": "Bu (⊥ b)", "relative_intensity": 28, "raman_active": false, "kinetic_energy": "Mg 62%, S 35%"}, {"frequency_cm-1": 249, "symmetry": "Bg", "relative_intensity": null, "raman_active": true, "kinetic_energy": "S 50%, Mg 50%"}, {"frequency_cm-1": 256, "symmetry": "Ag", "relative_intensity": null, "raman_active": true, "kinetic_energy": "Mg 70%, S 30%"}, {"frequency_cm-1": 259, "symmetry": "Bu (⊥ b)", "relative_intensity": 3, "raman_active": false, "kinetic_energy": "S 75%, Mg 22%", "motion": "stretches Mg–S"}, {"frequency_cm-1": 263, "symmetry": "Bg", "relative_intensity": null, "raman_active": true, "kinetic_energy": "Mg 66%, S 34%", "motion": "stretches Mg–S"}, {"frequency_cm-1": 271, "symmetry": "Bg", "relative_intensity": null, "raman_active": true, "kinetic_energy": "S 81%, Mg 19%", "motion": "stretches Mg–S"}, {"frequency_cm-1": 272, "symmetry": "Au (∥ b)", "relative_intensity": 0, "raman_active": false, "kinetic_energy": "S 93%"}, {"frequency_cm-1": 274, "symmetry": "Ag", "relative_intensity": null, "raman_active": true, "kinetic_energy": "S 81%, Mg 19%", "motion": "stretches Mg–S"}, {"frequency_cm-1": 284, "symmetry": "Ag", "relative_intensity": null, "raman_active": true, "kinetic_energy": "S 85%, Mg 15%", "motion": "stretches Mg–S"}, {"frequency_cm-1": 289, "symmetry": "Au (∥ b)", "relative_intensity": 2, "raman_active": false, "kinetic_energy": "S 89%"}, {"frequency_cm-1": 291, "symmetry": "Bu (⊥ b)", "relative_intensity": 8, "raman_active": false, "kinetic_energy": "S 65%, Mg 34%", "motion": "stretches Mg–S"}, {"frequency_cm-1": 309, "symmetry": "Ag", "relative_intensity": null, "raman_active": true, "kinetic_energy": "S 93%"}, {"frequency_cm-1": 338, "symmetry": "Bu (⊥ b)", "relative_intensity": 4, "raman_active": false, "kinetic_energy": "Mg 96%", "motion": "stretches Mg–S"}]}, "structure": {"cell": {"a": 6.436, "b": 11.143, "c": 6.434, "beta": 109.52}, "sites": [["Mg", "2a", 0, 0, 0], ["Mg", "4g", 0, 0.3349, 0], ["Mg", "4h", 0, 0.1674, 0.5], ["Cd", "2d", 0, 0.5, 0.5], ["S", "4i", 0.244, 0, 0.7561], ["S", "8j", 0.2448, 0.1704, 0.2466]], "relaxed_in": "r²SCAN", "starting_structure": "a calculated one from the Alexandria database"}, "ground_state": {"method": "r²SCAN", "program": "dft", "energy_above_hull_meV_per_atom": 26, "magnetic_order": "none"}, "notes_on_the_results": {"notes": ["The Born charges, as means over directions and each element's atoms, are 2.36 for Mg, 2.58 for Cd and −2.40 for S."]}, "run_times": {"this_property": ["r²SCAN DFPT Γ-point phonons, permittivity and Born charges with their ground state (12 atoms, 80 k-points, further k-points of its own for the field's response): 46 s on 16 vCPUs (AMD EPYC)."]}}